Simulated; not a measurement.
{"formula": "ZrFe4Al8", "space_group": "I4/mmm", "property": "surface energy and work function", "of": {"face": "(1 0 0)", "terminations": ["ZrAl4, with Al at 1.39 Å beneath it as cut", "Al, with Al at 0.47 Å and 4 Fe at 0.76 Å beneath it as cut"]}, "method": {"name": "r²SCAN on a slab", "program": "dft", "known_error": "In our r²SCAN tests on four faces of Fe and Ni, work functions were 0.25 to 1.0 eV too low, and Fe's mean surface energy matched measurement; other magnets' are untested."}, "notes": ["The slab was started in the crystal's magnetic order, and no other was tried at the face.", "The surface stress is rough: in our test on one face of a metal, it went from 0.8 to 1.9 N/m with the mesh and the thickness.", "The moments are sizes, for each element's outermost atoms, however deep those lie. Each is within a sphere whose radius is about 0.4 of its atom's shortest bond, so a change in that bond at the face changes the value by that alone.", "The cut breaks 25.8 Al–Al (2.63 to 3.16 Å), 18.8 Fe–Al (2.50 to 2.60 Å), 9.4 Zr–Fe (3.28 Å) and 7.0 Zr–Al (2.91 to 3.10 Å) bonds per nm², for the two new faces together.", "The slab's two sides differ, so its energy and stress are their means, and any pair of numbers is in the order of the terminations.", "The slab is bare and stoichiometric. A learned potential (PET-OMat) chose its cut and starting positions, from which r²SCAN relaxed it, with its middle held. A reconstruction may have been missed, and no other thickness was tried.", "The remaining notes are on the crystal's structure and ground state.", "r²SCAN can give a metal moments that are too large, or that the real one lacks, and can choose the wrong order."], "structure": {"cell": {"a": 8.604, "c": 4.952}, "sites": [["Zr", "2a", 0, 0, 0], ["Fe", "8f", 0.25, 0.25, 0.25], ["Al", "8i", 0.3381, 0, 0], ["Al", "8j", 0.2838, 0.5, 0]], "relaxed_in": "r²SCAN", "starting_structure": "a calculated one from the Materials Project", "slab": {"atoms": 39, "thickness_A": 12.9, "surface_cell": {"a": 4.95, "b": 8.6, "gamma": 90.0}}}, "values": {"mean_surface_energy_J_per_m2": 1.76, "work_function_eV": [4.42, 4.4], "mean_tensile_surface_stress_averaged_over_directions_N_per_m": 1.7, "outer_atoms_move_out_from_slab_middle_A": [{"Al": 0.04, "Zr": -0.21}, {"Al": 0.04}], "moment_within_spheres_of_topmost_atoms_μB": [{"Fe": 1.97}, {"Fe": 2.3}], "their_moment_within_spheres_in_the_crystal_μB": [{"Fe": 1.89}, {"Fe": 1.89}]}, "ground_state": {"method": "r²SCAN", "program": "dft", "energy_above_hull_meV_per_atom": 0, "magnetic_order": "ferromagnetic"}, "run_times": {"this_property": ["The learned potential PET-OMat, first guess at the structure, which DFT may not use (13 atoms): 10 s on 4 vCPUs (AMD EPYC).", "The learned potential PET-OMat, screening and relaxations of candidate slabs, 3 runs (at most 96 atoms): from 83 s (1 face) to 3.8 min (12 faces) on 16 vCPUs (AMD EPYC), summing to 6.6 min.", "r²SCAN relaxation in a fixed cell, 5 runs (spin-polarised, cell with vacuum): from 82 s (52 atoms, 24 k-points, 5 steps) to 3.4 min (39 atoms, 36 k-points, 6 steps) on 16 vCPUs, summing to 11 min.", "r²SCAN single point, 9 runs (spin-polarised): from 22 s (13 atoms, 11×11×11 k-mesh) to 5.8 min (39 atoms, 81 k-points, cell with vacuum) on 16 vCPUs, summing to 17 min.", "Together these used 9.2 vCPU-hours.", "These runs were for 5 cuts of its faces together."]}}